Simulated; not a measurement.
{"series": "Substitutional Rh at the prismatic ⟨a⟩ edge dislocation in hcp elements", "what_changes": "the host", "about": "These values are gathered from the members' own records, and the series may have further members that aren't given here. A pair of members is compared in the methods that have both. The methods disagree on it if two put it in opposite orders, each by more than any stated margin, and it's otherwise too close to tell if one is within that margin. Signs are counted likewise. A percentage is null where the mean size is within the margin. Agreement between methods doesn't show that they're right.", "quantities": [{"quantity": "the binding energy at the best place found, in eV (positive for attraction)", "methods_and_checks": ["Plane-wave PAW DFT, on periodic arrays of dislocations 1 to 4 nm apart. PBEsol relaxed the structures, or RPBE those of Fe, Co and Ni, and the other methods are single points. This kind of calculation narrowly missed its check against measurements. r²SCAN gave 9 of 13 bindings within a factor of 1.5 (median error 18%), while H in Al, N in Fe, O in Ta and Ag in Al were 36 to 70% too weak. Differences between like cases had 13 of 16 signs right, but a median error of 53%, where 50% was allowed. That covers only the hosts Al, Fe, Ni, Cu, Ag, Ta and W."], "members": [{"member": "Ti"}, {"member": "Co", "note": "Its record lists doubts."}, {"member": "Ru", "RPBE": 0.3}]}]}